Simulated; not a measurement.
{"material": "amorphous La₇₆Sc₂₄ oxide", "family": "amorphous high-κ oxides", "design": {"base": "La", "second": "Sc", "second_percent": 24, "third": null, "third_percent": 0, "fourth": null, "fourth_percent": 0, "nitrogen": 0}, "nominal_atomic_percent": {"La": 30.4, "O": 60.0, "Sc": 9.6}, "method": "One cell of this glass, which learned potentials quenched from the melt and DFT then relaxed. One cell's values scatter about the glass's. Springs kept the hot anions from pairing. So fast a quench leaves more disorder than a real glass has, and the composition may really crystallise or unmix. VASP then calculated the cells in r²SCAN+rVV10 at one k-point, without spin. A cell counts as relaxed if no force is over 0.15 eV/Å. A learned potential proposes how the ions follow a strain or a field, and directions in which it slides are pinned. That can leave one cell's modulus a fifth too high. The moduli are Voigt's averages, an upper bound. Neighbours are counted within 1.32 times the cation's usual distance to its three nearest anions, and their means are over the cations. The mean bond length averages each kind of bond's median. The formation energy is from the elements' crystals and molecules, whose runs had their own cutoff and k-meshes, with no correction. The electrons' responses are plain r²SCAN's. The spectrum is of independent electrons on a finer mesh, with the empty bands raised by HSE06's shift. Tauc's line is fitted where α is 30,000 to 200,000 per cm, and no gap is given where it ends well below the cells' lowest transitions. The index is at 633 nm, from ε∞ in a finite field, with that spectrum's dispersion.", "check_against_measurements": {"summary": "Against measurements on dense films and bulk glasses of oxides and oxynitrides, this method's mean error, and its root-mean-square error in a change, were: density 1% low and 5% (45 cases); Young's modulus 18% low and 21% (29 cases); index 1% high and 3% (34 cases); dielectric constant κ 3% low and 37% (76 cases); Tauc gap 13% low and 23% (31 cases, and 1 with no value). Over amorphous materials of all sorts, they were 1% high and 2% for 50 bond lengths, and 1% high and 13% for 53 coordination numbers. No formation energy or thermal conductivity was compared.", "properties": {"density": {"bar": "met", "least_change_taken_as_resolved": "12%"}, "Young's modulus": {"bar": "missed, with an error in a change of 21% (23% among films), against a bar of 11% and 64% for predicting no change", "least_change_taken_as_resolved": "26%"}, "refractive index": {"bar": "missed, with an error in a change of 4.1% among films, against a bar of 3.5% and 19% for predicting no change", "least_change_taken_as_resolved": "7%"}, "dielectric constant κ": {"bar": "missed, with an error in a change of 37% (45% among films), against a bar of 15% and 90% for predicting no change", "least_change_taken_as_resolved": "57%"}, "Tauc gap": {"bar": "missed, with an error in a change of 23%, against a bar of 9% and 39% for predicting no change", "least_change_taken_as_resolved": "26%"}, "mean bond length": {"bar": "missed, with an error in a change of 2.7% among films, against a bar of 2% and 22% for predicting no change", "least_change_taken_as_resolved": "4%"}, "mean coordination number": {"bar": "missed, with an error in a change of 13% (15% among films), against a bar of 10% and 69% for predicting no change", "least_change_taken_as_resolved": "17%"}}}, "known_limit": "In the comparison with measurements, five of nine films with much La or Zr had a calculated κ of 1.6 to 1.8 times the measured one, though two of LaLuO₃ had a third too little. So a rise in κ that comes from adding either may not be real.", "atoms_in_the_cell": {"La": 30, "O": 60, "Sc": 10}, "density_g_per_cm3": 5.923, "youngs_modulus_gpa": 87.945, "mean_coordination": 6.35, "mean_bond_length_angstrom": 2.382, "formation_energy_ev_per_atom": -3.691, "bulk_modulus_gpa": 79.552, "shear_modulus_gpa": 33.42, "failures": [], "structure_from_the_learned_potential": {"cubic_cell_side_angstrom": 11.606, "positions_angstrom": {"La": [[7.848, 9.633, 2.206], [5.843, 11.376, 7.74], [11.369, 9.672, 3.713], [10.899, 7.079, 0.143], [4.959, 7.551, 4.572], [7.262, 4.842, 6.222], [3.196, 1.728, 0.366], [6.623, 6.792, 0.101], [7.257, 1.623, 11.597], [5.388, 3.717, 2.482], [1.663, 5.911, 5.244], [7.642, 9.342, 5.763], [4.63, 11.588, 3.191], [1.163, 3.457, 7.944], [8.598, 1.886, 8.258], [4.505, 6.832, 7.897], [1.278, 1.412, 4.188], [10.822, 7.15, 7.547], [5.067, 3.436, 9.016], [2.824, 9.952, 6.086], [8.513, 10.074, 10.183], [1.76, 4.315, 2.194], [4.219, 2.72, 5.728], [8.146, 1.259, 4.417], [4.674, 9.641, 10.728], [9.542, 4.118, 2.066], [2.809, 8.089, 1.995], [10.783, 10.868, 7.0], [10.33, 0.769, 1.526], [2.731, 6.083, 10.749]], "O": [[0.393, 7.216, 9.57], [6.116, 5.41, 4.225], [9.021, 5.237, 4.36], [3.637, 10.81, 8.117], [9.923, 11.54, 8.936], [8.728, 7.222, 10.288], [9.306, 6.657, 1.934], [10.594, 2.26, 4.134], [7.253, 0.336, 9.59], [0.69, 9.291, 7.682], [5.04, 4.673, 6.954], [3.434, 10.657, 0.976], [3.413, 0.533, 5.1], [3.011, 2.333, 2.771], [3.491, 9.341, 3.74], [7.548, 3.434, 9.767], [6.343, 7.787, 2.662], [6.212, 2.133, 7.41], [1.751, 11.044, 10.215], [6.763, 10.88, 3.724], [0.823, 11.311, 2.319], [8.341, 2.194, 2.088], [11.541, 7.626, 5.229], [9.835, 4.831, 11.495], [3.269, 8.166, 9.393], [1.322, 2.275, 10.288], [0.878, 5.303, 0.247], [11.049, 10.753, 11.455], [5.329, 9.683, 5.972], [8.742, 5.841, 7.872], [4.346, 7.523, 0.277], [0.769, 10.992, 5.259], [8.845, 8.145, 4.094], [9.118, 8.79, 7.626], [6.618, 7.203, 6.574], [0.676, 0.956, 7.997], [8.28, 11.546, 6.464], [0.262, 7.812, 2.392], [6.157, 6.186, 9.47], [1.503, 8.549, 0.019], [8.888, 3.029, 6.187], [3.268, 2.345, 7.795], [11.551, 5.064, 3.629], [4.345, 1.277, 10.049], [6.737, 9.121, 0.088], [3.147, 7.472, 6.104], [3.092, 6.106, 3.289], [9.555, 11.002, 3.362], [2.963, 5.027, 8.802], [5.357, 1.609, 1.303], [1.921, 3.449, 5.43], [3.668, 4.119, 0.522], [6.498, 9.229, 8.88], [8.338, 11.306, 0.602], [0.027, 2.908, 1.44], [10.145, 1.824, 10.965], [5.91, 2.158, 4.153], [7.142, 4.994, 1.662], [11.518, 5.006, 6.578], [10.586, 3.855, 9.106]], "Sc": [[1.359, 10.466, 0.511], [10.45, 6.805, 3.677], [11.358, 3.474, 11.034], [10.425, 3.941, 5.21], [1.465, 8.944, 9.477], [2.671, 0.748, 8.856], [7.605, 7.469, 8.488], [7.616, 6.349, 3.186], [8.945, 4.91, 9.686], [11.484, 0.606, 9.984]]}}, "structure_relaxed_by_dft": {"cubic_cell_side_angstrom": 11.606, "positions_angstrom": {"La": [[7.87, 9.621, 2.215], [5.825, 11.395, 7.749], [11.449, 9.687, 3.715], [10.902, 7.097, 0.134], [4.954, 7.543, 4.571], [7.257, 4.826, 6.224], [3.205, 1.71, 0.378], [6.663, 6.814, 0.109], [7.264, 1.621, 0.003], [5.367, 3.738, 2.474], [1.661, 5.91, 5.231], [7.636, 9.34, 5.768], [4.629, 11.581, 3.211], [1.172, 3.459, 7.954], [8.614, 1.883, 8.26], [4.506, 6.826, 7.896], [1.273, 1.434, 4.197], [10.824, 7.146, 7.546], [5.077, 3.431, 9.028], [2.821, 9.94, 6.106], [8.501, 10.074, 10.182], [1.741, 4.321, 2.17], [4.226, 2.729, 5.732], [8.151, 1.267, 4.421], [4.67, 9.641, 10.709], [9.534, 4.135, 2.056], [2.848, 8.069, 1.983], [10.775, 10.863, 6.99], [10.337, 0.756, 1.535], [2.741, 6.069, 10.746]], "O": [[0.378, 7.226, 9.567], [6.104, 5.414, 4.224], [9.015, 5.233, 4.352], [3.634, 10.804, 8.144], [9.929, 11.528, 8.934], [8.723, 7.305, 10.289], [9.271, 6.722, 1.91], [10.598, 2.273, 4.139], [7.242, 0.336, 9.595], [0.683, 9.3, 7.687], [5.028, 4.671, 6.957], [3.457, 10.652, 0.967], [3.436, 0.544, 5.118], [3.012, 2.355, 2.78], [3.409, 9.338, 3.747], [7.549, 3.421, 9.777], [6.326, 7.792, 2.663], [6.228, 2.149, 7.408], [1.752, 11.044, 10.233], [6.763, 10.885, 3.704], [0.861, 11.345, 2.296], [8.371, 2.191, 2.089], [11.526, 7.65, 5.216], [9.835, 4.849, 11.479], [3.262, 8.162, 9.371], [1.32, 2.268, 10.307], [0.873, 5.296, 0.238], [11.054, 10.704, 11.453], [5.31, 9.678, 5.962], [8.745, 5.835, 7.878], [4.363, 7.509, 0.258], [0.798, 11.018, 5.275], [8.795, 8.106, 4.11], [9.116, 8.783, 7.607], [6.614, 7.193, 6.584], [0.671, 0.968, 8.009], [8.28, 11.547, 6.463], [0.249, 7.824, 2.374], [6.176, 6.172, 9.475], [1.531, 8.533, 0.009], [8.894, 3.028, 6.191], [3.282, 2.335, 7.809], [11.537, 5.08, 3.619], [4.348, 1.267, 10.055], [6.728, 9.153, 0.1], [3.142, 7.46, 6.099], [3.098, 6.075, 3.283], [9.594, 10.975, 3.405], [2.941, 5.029, 8.788], [5.358, 1.61, 1.306], [1.905, 3.45, 5.443], [3.689, 4.112, 0.487], [6.49, 9.222, 8.859], [8.354, 11.304, 0.615], [0.009, 2.9, 1.435], [10.144, 1.806, 10.965], [5.932, 2.194, 4.169], [7.135, 4.998, 1.661], [11.517, 5.017, 6.587], [10.564, 3.814, 9.101]], "Sc": [[1.365, 10.442, 0.511], [10.434, 6.831, 3.668], [11.354, 3.455, 11.032], [10.425, 3.957, 5.213], [1.467, 8.94, 9.476], [2.67, 0.75, 8.87], [7.604, 7.468, 8.488], [7.603, 6.355, 3.194], [8.945, 4.888, 9.681], [11.482, 0.584, 9.989]]}}, "run_times": ["melt and quench on the learned potential PET-MAD-S 1.6 (with VASP's single points, to correct its pressure), 6 runs (100 atoms): 10,311 to 14,834 s each on 4 vCPUs (AMD EPYC).", "r²SCAN+rVV10 relaxation in VASP, 6 runs (100 atoms): 632 to 3,526 s each on 16 vCPUs (AMD EPYC, Intel Xeon).", "r²SCAN response to a field in VASP, 4 runs (100 atoms): 4,685 to 7,637 s each on 16 vCPUs (AMD EPYC).", "r²SCAN+rVV10 force constants in VASP, 4 runs (100 atoms): 1,072 to 3,645 s each on 16 vCPUs (AMD EPYC, Intel Xeon).", "r²SCAN+rVV10 elastic constants in VASP, 5 runs (100 atoms): 2,301 to 4,936 s each on 16 vCPUs (AMD EPYC, Intel Xeon).", "HSE06 levels in VASP, 4 runs (100 atoms): 422 to 668 s each on 16 vCPUs (AMD EPYC, Intel Xeon).", "r²SCAN optical spectrum in VASP, 4 runs (100 atoms): 1,412 to 2,537 s each on 16 vCPUs (AMD EPYC, Intel Xeon).", "r²SCAN+rVV10 elastic constants in VASP, with no result: 4,605 s on 16 vCPUs (AMD EPYC)."]}